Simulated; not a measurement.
{"property": "adsorption energy", "adsorbate": "PhSH", "adsorbate_name": "benzenethiol", "adsorbate_formula": "C6H6S", "surface": "dried amorphous SiO₂, with strained, exposed Si and 1.4 free OH per nm²", "series": ["Adsorption of H2S and the thiols, RSH, on dried amorphous SiO₂, with strained, exposed Si and 1.4 free OH per nm², changing the group R", "Adsorption of substituted benzenes on dried amorphous SiO₂, with strained, exposed Si and 1.4 free OH per nm², changing the substituent", "Adsorption of PhSH on amorphous SiO₂, changing how the surface is ended"], "definition": "The energy of the slab with one adsorbate, less those of the relaxed clean slab and the free adsorbate, so that a negative one means binding. It has no zero-point, thermal or spin–orbit term.", "method": "Plane-wave PAW DFT, with a dipole correction and Gaussian smearing of 0.01 eV, extrapolated to none. r²SCAN+rVV10 relaxed the slabs at a cutoff of 570 eV with the Γ point. rev-vdW-DF2, RPBE-D3, HSE06-D3 and ωB97M-V are self-consistent single points on those structures, at 510 eV (570 for ωB97M-V). D3 is the dftd3 library's, with zero damping for RPBE and Becke–Johnson damping for HSE06. The free adsorbate is in a box, at Γ, relaxed from a conformer that the learned potential OrbMol chose. The DFT code's cutoffs are the middle of a smooth edge, and its single points have its search for lower electronic states. The slab's runs have no spin, and that with the adsorbate was tested for a magnetic state.", "slab": "The slab was cut from a glass that the learned potential PET-MAD-S 1.6 quenched from the melt, and that r²SCAN+rVV10 relaxed to zero stress. Its lower part is held, and the cut bonds there are capped with H or OH. That potential chose which silanols to condense, and annealed the top, and r²SCAN+rVV10 then chose among several forms. Its cell has 58 O, 29 Si and 8 H, and one adsorbate on one side, which is 0.69 per nm².", "search": "The learned potential PET-MAD with D3 and another learned potential proposed poses from 240 starts and 54 further moves. DFT took a few steps in 10 trials, and went on to relax 3. The search was for the whole molecule, and didn't look for its reactions, whose products may lie much lower. Starts were put in contact, so a barrier may lie between the gas and a structure here.", "known_errors": "Against 14 measured energies of small molecules on hydroxylated silica, r²SCAN+rVV10 failed our check. It missed them by 0.51 eV on average (95% of their mean), mostly binding too strongly, and changes between like cases by 0.30 eV (326%). The other methods' errors in the energies were 83% in rev-vdW-DF2, 78% in RPBE-D3, 101% in HSE06-D3 and 93% in ωB97M-V. All but one of those cases set a powder against the best site of a small patch of glass, which has deep hollows and strained Si. They leave out additions across a Si–O bond, by a rule made after the first results. On quartz, the one crystal, r²SCAN+rVV10's error was 5%. In 76 adsorptions of molecules on silicon and, less often, its oxide and nitride, mostly weak ones, the mean differences from our values corrected to CCSD(T) were 8% (0.05 eV) for r²SCAN+rVV10, 10% for rev-vdW-DF2, 12% for ωB97M-V, 15% for RPBE-D3 and 17% for HSE06-D3. In 70 random cases, two searches that were at least as thorough as this one differed by over 0.05 eV in five (by up to 1.2 eV, or about 50%), and in a sixth only one of them found a minimum with the molecule whole. So a lower structure is missed in a few per cent or more. In 25 cases, 1.3 to 2 times the area moved the energy by 0.02 eV on average (1%), and 0.19 at most. In 27 cases on nine crystalline faces, a slab half as thick again moved it by 0.01 eV on average (1%) and 0.08 at most, but on rutile TiO₂(110) the thickness moved it by up to 0.3 eV (12%). ", "notes": ["This is one patch of 1.5 nm² of one glass, whose sites differ from each other and from other patches'. It has strained small rings, and hollows about 5 Å deep. Its two silanols are a vicinal pair, with no hydrogen bond. One top Si is strongly flattened, and may be unusually reactive.", "The energies here count from a higher, metastable form."], "in_r²SCAN+rVV10": {"geometry": {"about": "A bond here is a distance within 0.4 Å of the sum of two covalent radii, or 0.3 Å with H.", "binding": "Its S is bonded to 1 Si of the surface.", "bonds_to_the_surface": {"adsorbate S (which had bonds to 1 C and 1 H) to surface Si (which had bonds to 4 O)": {"ang": [2.35], "bond_index_ICOBI": [0.53]}}, "height_of_its_lowest_C_over_the_outermost_O_ang": -0.13, "its_most_changed_bonds_free_and_adsorbed_ang": {"S–C": [[1.762, 1.786]]}, "angles_free_and_adsorbed_deg": {"at its bonded S": [[96.8], [98.0]]}, "largest_move_in_the_slab_but_for_H_ang": {"O": 0.31}, "shortest_distance_to_its_periodic_images_ang": 6.3}, "parts_of_the_energy_eV": {"straining_the_slab": 0.77, "straining_the_adsorbate": 0.06, "between_its_periodic_images_without_the_slab": 0.0, "joining_the_two_in_those_shapes": -1.94}, "rVV10's_term_within_the_whole_eV": -0.45, "bader_charges_e": {"net_on_the_adsorbate's_atoms": 0.11, "at_its_closest_bonds_before_and_after": {"adsorbate S (which had bonds to 1 C and 1 H)": [0.1, -0.07], "surface Si (which had bonds to 4 O)": [3.31, 3.27]}}, "dipole_of_the_free_adsorbate_debye": 1.03, "shift_of_the_vacuum_level_on_adsorption_eV": -0.73, "other_relaxed_structures": [{"binding": "Its S is bonded to 1 Si of the surface.", "closest_bonds": ["adsorbate S (which had bonds to 1 C and 1 H) to surface Si (which had bonds to 4 O), 2.38 Å"], "energy_from_the_same_zero_eV": -0.99}, {"binding": "No atom of it is within bonding distance of the surface. It accepts 1 hydrogen bond.", "energy_from_the_same_zero_eV": -0.74}], "structure": {"about": "In Å, from the slab's nearest atom, with z along the outward normal.", "cell_ang": [[12.048, 0.0, 0.0], [-0.184, 12.041, 0.0], [0.0, 0.0, 31.0]], "adsorbate": ["S -1.28 -4.35 0.34", "C 0.42 -3.85 0.14", "C 0.75 -2.64 -0.46", "C 2.09 -2.28 -0.56", "C 3.08 -3.13 -0.08", "C 2.74 -4.34 0.50", "C 1.40 -4.71 0.62", "H -1.74 -3.23 0.92", "H -0.03 -2.02 -0.88", "H 2.35 -1.34 -1.03", "H 4.12 -2.86 -0.19", "H 3.51 -5.01 0.87", "H 1.13 -5.65 1.09"], "nearest_atoms_of_the_slab": ["H 0.00 0.00 0.00", "Si -2.23 -4.04 -1.79", "O -1.28 -3.05 -2.75", "O -2.93 -2.59 -1.16", "O 6.58 -2.93 -1.28", "O -1.25 -5.40 -2.21", "O 2.18 0.08 -3.47", "O 5.45 -5.41 -1.27", "O 0.49 0.79 -0.25", "O 3.07 -7.02 -1.29", "O 2.54 -2.60 -3.92", "O -3.74 -4.87 -1.68", "Si 4.21 -6.13 -2.13", "O 3.44 -4.93 -2.91", "Si 1.79 -1.23 -4.40", "O 0.19 -1.43 -4.27", "Si 6.70 -4.48 -1.86", "Si -1.17 -2.31 -4.17", "O 0.65 -8.75 -0.83", "Si 1.80 -8.00 -1.78", "Si -4.26 -1.77 -1.55", "O 0.93 -4.67 -3.70", "Si 1.62 1.62 -3.39", "Si -0.26 1.85 -1.23"]}}, "orbital_levels_from_the_vacuum_eV": {"about": "A thin slab's edges differ from a thick crystal's, and may be those of either face. An empty level within 1.2 eV of the vacuum is left out.", "r²SCAN+rVV10": {"clean_slab_over_the_whole_zone": {"highest_filled": -8.0, "lowest_empty": -2.19}, "free_adsorbate": {"highest_filled": -5.56}, "with_the_adsorbate_on_the_mesh": {"highest_filled": -6.99, "lowest_empty": -2.18, "shares_of_those_on_the_adsorbate": [0.22, 0.9]}}, "HSE06": {"clean_slab_over_the_whole_zone": {"highest_filled": -8.93, "lowest_empty": -2.01}, "free_adsorbate": {"highest_filled": -6.02}, "with_the_adsorbate_on_the_mesh": {"highest_filled": -7.45, "lowest_empty": -1.83, "shares_of_those_on_the_adsorbate": [0.93, 0.89]}}}, "runs_below": "They are those on the slab with its adsorbate, and any that ran out of memory. The references' had like inputs, and are left out with their warnings. The first steps were stopped after six on purpose, which the DFT code can call a failure.", "run_times": ["relaxations with a learned potential, and not DFT (108 atoms): 45 s on one shared H100.", "search for poses with the learned potential PET-MAD-S 1.6.0 and D3 (108 atoms): 1,466 s on 16 vCPUs (AMD EPYC).", "r²SCAN+rVV10 first steps from several poses in the DFT code, 3 runs (108 atoms): 280 to 813 s each on 8 vCPUs (AMD EPYC, Intel Xeon).", "r²SCAN+rVV10 relaxation, 3 runs (108 atoms): 178 to 613 s each on 8 vCPUs (AMD EPYC, Intel Xeon).", "r²SCAN+rVV10 single point, 3 runs (108 atoms): 195 to 350 s each on 8 vCPUs (AMD EPYC, Intel Xeon).", "rev-vdW-DF2 and RPBE single points (108 atoms): 74 s on 8 vCPUs (Intel Xeon).", "HSE06 single point (108 atoms): 491 s on 8 vCPUs (Intel Xeon).", "run in the DFT code that needed more memory: 765 s on 8 vCPUs (AMD EPYC).", "ωB97M-V single point (108 atoms): 1,070 s on 16 vCPUs (Intel Xeon)."]}